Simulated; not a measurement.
{"material": "amorphous Tb₀.₈Si₀.₂O₁.₆ on SiGe", "family": "amorphous insulators on silicon, germanium and other cubic channels", "design": {"channel": "SiGe", "host": "Tb", "guest": "Si", "share": 0.2, "nitrogen": 0}, "what": "one periodic stack of amorphous Tb₀.₈Si₀.₂O₁.₆ and SiGe(001), with two interfaces", "formula": "Tb36Ge44O88Si53", "method": "A stack is periodic, with two abrupt interfaces on SiGe(001), and has no native oxide, interlayer, hydrogen or fixed charge. The insulator has just enough extra anions to take the electrons of the faces' cut bonds. The channel is an unstrained, ordered cell of eight atoms, and not a random alloy. The insulator was melted and quenched between the faces by the learned potential PET-MAD, with every mass set to 25 u, under restraints that keep the channel whole, its back bonds free of anions, the anions apart and the film unpolarised. Then r²SCAN relaxed it for up to about eight steps at one k-point, with the channel's inner planes held, and lined up the two sides by the potentials at their atoms. The insulator's edges are medians over 6 cells of the glass alone, which PET-MAD quenched and r²SCAN relaxed. They are from PBE0 with 1/ε∞ of exact exchange, in one snapshot of PET-MAD's zero-point and 300 K vibrations. The channel's edges are HSE06's at r²SCAN's lattice, with the valence edge raised as spin–orbit coupling raises r²SCAN's. The code is our DFT code, but for the channel's lattice and spin–orbit shift and the glass's ε∞, which are VASP's.", "check_against_measurements": {"summary": "This method failed its check, against internal photoemission from one group on 12 channels and photoemission from seven groups on silicon. Between channels, a change in the insulator's conduction edge over the channel's valence edge was 0.68 eV off (root mean square), where 0.5 was allowed and predicting no change gives 0.70. A change of insulator was 0.69 eV off for electrons, against 0.64, and 0.87 for holes, against 0.92. Without silica, both were about twice as far off as predicting no change. Against internal photoemission, the conduction edges of insulators other than silica lay 0.5 eV too low on silicon, on average, and 0.5 eV too high on germanium. Barriers for holes were 0.7 eV too high on average, and Al₂O₃'s and HfO₂'s on silicon 0.9 to 2.3 eV too high. Nine of the alloy channels weren't compared, SiGe among them. The channel's gap, which the barrier for electrons subtracts, is unchecked, as are the density, the permittivity and the bonds.", "properties": {}}, "known_limit": "Where our DFT code holds a lanthanide's 4f shell in the core, it uses pslibrary's PAW files with an added f projector. That projector was set by agreement with VASP, so a repeat in VASP isn't wholly independent.", "caveats": ["The potential feels no long-range field, and it sets where the ions near the interface end up, and so the interface's dipole. Melting eight pairs again in r²SCAN moved their mean barriers by up to 0.7 eV, and the standard errors leave that out.", "A stack has a gap if r²SCAN gives it over 0.3 eV at its one k-point. The others are averaged in, and the mean is unsound if they are the majority.", "The learned potential treated Tb as Y. DFT has Tb with its 4f shell in the core, so the edges leave out any 4f levels.", "By our own rule, a cell is partly crystallised if its cations' strongest Bragg peak is over half a perfect crystal's. Glassy ones have 0.15 to 0.4 of it, and some lie between.", "The hybrid's gaps of these glasses can miss those of real films by about 2 eV either way. Silica's is 9.9 eV against a measured 8.9 (Afanas'ev and Stesmans, 2000)."], "this_stack": {"electron_barrier_ev": 1.967, "hole_barrier_ev": 3.196, "r2scan_gap_at_one_k_point_ev": 0.851}, "mean_of_all_stacks": {"electron_barrier_ev": 2.383, "hole_barrier_ev": 2.779, "percent_with_a_gap": 90.0}, "partly_crystallised": false, "strongest_bragg_peak_of_the_cations": 0.23, "mean_atom_of_the_channel_faces": {"bonds_to_insulator_anions": 2.062, "bonds_to_insulator_cations": 0.0, "bonds_along_the_face": 0.0, "share_with_under_four_bonds": 0.0}, "largest_force_left_ev_angstrom": 0.102, "quench_ps": 13.8, "structure_from_learned_potential": {"lattice_angstrom": [[11.106, 0.0, 0.0], [0.0, 11.106, 0.0], [0.0, 0.0, 31.874]], "sites_fractional": [["Si", 0.073, 0.9979, 0.4679], ["Ge", 0.2295, 0.2348, 0.432], ["Si", 0.9807, 0.4866, 0.4331], ["Ge", 0.2777, 0.758, 0.4399], ["Si", 0.4811, 0.9746, 0.4302], ["Ge", 0.7921, 0.2677, 0.4325], ["Si", 0.5431, 0.5242, 0.436], ["Ge", 0.7284, 0.7536, 0.4364], ["Si", 0.1139, 0.3753, 0.3901], ["Ge", 0.3753, 0.122, 0.3896], ["Si", 0.1168, 0.8788, 0.4032], ["Ge", 0.3888, 0.6196, 0.3935], ["Si", 0.6368, 0.3783, 0.3918], ["Ge", 0.9062, 0.1053, 0.3958], ["Si", 0.6194, 0.8761, 0.3872], ["Ge", 0.8731, 0.6316, 0.3938], ["Si", 0.9995, 0.245, 0.3478], ["Ge", 0.2388, 0.9945, 0.3504], ["Si", 0.0049, 0.7548, 0.3526], ["Ge", 0.2484, 0.5013, 0.3501], ["Si", 0.5061, 0.2523, 0.3494], ["Ge", 0.7524, 0.0096, 0.3497], ["Si", 0.5009, 0.747, 0.347], ["Ge", 0.7512, 0.5067, 0.3475], ["Si", 0.1223, 0.125, 0.3049], ["Ge", 0.3778, 0.375, 0.3049], ["Si", 0.1223, 0.625, 0.3049], ["Ge", 0.3778, 0.875, 0.3049], ["Si", 0.6223, 0.125, 0.3049], ["Ge", 0.8778, 0.375, 0.3049], ["Si", 0.6223, 0.625, 0.3049], ["Ge", 0.8778, 0.875, 0.3049], ["Si", 0.0027, 0.0, 0.2613], ["Ge", 0.2472, 0.25, 0.2613], ["Si", 0.0027, 0.5, 0.2613], ["Ge", 0.2472, 0.75, 0.2613], ["Si", 0.5027, 0.0, 0.2613], ["Ge", 0.7472, 0.25, 0.2613], ["Si", 0.5027, 0.5, 0.2613], ["Ge", 0.7472, 0.75, 0.2613], ["Si", 0.1223, 0.375, 0.2178], ["Ge", 0.3778, 0.125, 0.2178], ["Si", 0.1223, 0.875, 0.2178], ["Ge", 0.3778, 0.625, 0.2178], ["Si", 0.6223, 0.375, 0.2178], ["Ge", 0.8778, 0.125, 0.2178], ["Si", 0.6223, 0.875, 0.2178], ["Ge", 0.8778, 0.625, 0.2178], ["Si", 0.0027, 0.25, 0.1742], ["Ge", 0.2472, 0.0, 0.1742], ["Si", 0.0027, 0.75, 0.1742], ["Ge", 0.2472, 0.5, 0.1742], ["Si", 0.5027, 0.25, 0.1742], ["Ge", 0.7472, 0.0, 0.1742], ["Si", 0.5027, 0.75, 0.1742], ["Ge", 0.7472, 0.5, 0.1742], ["Si", 0.1223, 0.125, 0.1307], ["Ge", 0.3778, 0.375, 0.1307], ["Si", 0.1223, 0.625, 0.1307], ["Ge", 0.3778, 0.875, 0.1307], ["Si", 0.6223, 0.125, 0.1307], ["Ge", 0.8778, 0.375, 0.1307], ["Si", 0.6223, 0.625, 0.1307], ["Ge", 0.8778, 0.875, 0.1307], ["Si", 0.9986, 0.0103, 0.085], ["Ge", 0.2465, 0.2526, 0.0872], ["Si", 0.0036, 0.5027, 0.0841], ["Ge", 0.2411, 0.7566, 0.0855], ["Si", 0.4992, 0.0043, 0.087], ["Ge", 0.7473, 0.2517, 0.0863], ["Si", 0.4962, 0.5055, 0.0894], ["Ge", 0.7532, 0.7435, 0.0883], ["Si", 0.1346, 0.3838, 0.0414], ["Ge", 0.3762, 0.1329, 0.0421], ["Si", 0.1186, 0.887, 0.0407], ["Ge", 0.3802, 0.6349, 0.0456], ["Si", 0.6143, 0.3806, 0.0479], ["Ge", 0.8834, 0.146, 0.0386], ["Si", 0.626, 0.873, 0.0498], ["Ge", 0.8809, 0.6297, 0.0387], ["Si", 0.0318, 0.2611, 0.994], ["Ge", 0.228, 0.0338, 0.9955], ["Si", 0.9757, 0.7881, 0.9976], ["Ge", 0.279, 0.5006, 0.9964], ["Si", 0.4828, 0.2801, 0.0014], ["Ge", 0.7593, 0.9863, 0.0067], ["Si", 0.5207, 0.7441, 0.0053], ["Ge", 0.7154, 0.5199, 0.0021], ["O", 0.9999, 0.3515, 0.9556], ["Tb", 0.4554, 0.7603, 0.6219], ["O", 0.2648, 0.993, 0.8285], ["O", 0.6836, 0.0042, 0.959], ["O", 0.6272, 0.3052, 0.6151], ["O", 0.6737, 0.3595, 0.8778], ["O", 0.7198, 0.437, 0.955], ["O", 0.8683, 0.8054, 0.8902], ["Tb", 0.3747, 0.7234, 0.9101], ["O", 0.945, 0.954, 0.6662], ["O", 0.5724, 0.2584, 0.7604], ["O", 0.8676, 0.4817, 0.5801], ["Tb", 0.9053, 0.4289, 0.7107], ["O", 0.5835, 0.957, 0.5498], ["Tb", 0.5157, 0.2521, 0.4788], ["O", 0.8172, 0.5566, 0.6619], ["O", 0.995, 0.1921, 0.6142], ["Tb", 0.8258, 0.291, 0.6016], ["O", 0.9764, 0.7374, 0.8107], ["Tb", 0.7854, 0.9953, 0.8965], ["Tb", 0.4051, 0.976, 0.5269], ["O", 0.3884, 0.8821, 0.4558], ["O", 0.8413, 0.2785, 0.6725], ["Tb", 0.332, 0.0015, 0.7048], ["O", 0.7133, 0.214, 0.4776], ["Tb", 0.017, 0.1474, 0.6766], ["O", 0.3152, 0.2844, 0.4755], ["Tb", 0.5375, 0.4156, 0.9184], ["Tb", 0.7989, 0.4462, 0.8168], ["Tb", 0.8378, 0.3156, 0.9131], ["O", 0.3573, 0.7971, 0.5618], ["Tb", 0.7356, 0.929, 0.6816], ["Tb", 0.6474, 0.2538, 0.6838], ["O", 0.7409, 0.4726, 0.7464], ["O", 0.1964, 0.0639, 0.751], ["Si", 0.197, 0.0942, 0.8003], ["O", 0.4999, 0.4593, 0.4793], ["O", 0.5484, 0.0534, 0.7972], ["O", 0.8745, 0.8877, 0.986], ["O", 0.7843, 0.1328, 0.5616], ["O", 0.4468, 0.8202, 0.9712], ["Tb", 0.7917, 0.7869, 0.8206], ["O", 0.5388, 0.4204, 0.6855], ["O", 0.5853, 0.7465, 0.8209], ["O", 0.6179, 0.6398, 0.455], ["O", 0.2178, 0.4364, 0.8384], ["O", 0.4726, 0.8809, 0.8928], ["Tb", 0.5882, 0.1144, 0.5914], ["O", 0.9492, 0.0244, 0.4945], ["O", 0.0649, 0.1076, 0.8222], ["Si", 0.5865, 0.1112, 0.7534], ["O", 0.2103, 0.1014, 0.6593], ["O", 0.5008, 0.0896, 0.7129], ["Tb", 0.0028, 0.4653, 0.5286], ["Tb", 0.4563, 0.4392, 0.6214], ["O", 0.1617, 0.9368, 0.5037], ["O", 0.3437, 0.2643, 0.616], ["Tb", 0.7393, 0.0196, 0.5052], ["O", 0.4002, 0.3935, 0.9829], ["O", 0.0089, 0.2651, 0.7399], ["O", 0.6485, 0.7598, 0.6497], ["Tb", 0.1453, 0.3896, 0.7725], ["O", 0.2735, 0.6912, 0.4906], ["Tb", 0.2373, 0.6215, 0.6982], ["O", 0.6786, 0.0766, 0.6494], ["Si", 0.2825, 0.31, 0.8526], ["O", 0.0576, 0.9143, 0.5895], ["O", 0.238, 0.0983, 0.5719], ["O", 0.565, 0.4982, 0.8122], ["O", 0.9375, 0.4172, 0.869], ["O", 0.6127, 0.0876, 0.8839], ["O", 0.1014, 0.7591, 0.6518], ["Tb", 0.7398, 0.6401, 0.6044], ["O", 0.4225, 0.3135, 0.8658], ["O", 0.7588, 0.8348, 0.4814], ["O", 0.532, 0.2266, 0.9577], ["Tb", 0.5913, 0.2234, 0.837], ["Tb", 0.4957, 0.0219, 0.9361], ["Si", 0.5925, 0.6124, 0.8425], ["Tb", 0.6959, 0.6359, 0.7106], ["O", 0.2562, 0.5516, 0.944], ["O", 0.3618, 0.4608, 0.558], ["O", 0.1314, 0.1294, 0.4572], ["O", 0.0803, 0.6623, 0.8805], ["O", 0.7828, 0.251, 0.8154], ["O", 0.8881, 0.3884, 0.4568], ["Tb", 0.007, 0.5912, 0.6281], ["Tb", 0.454, 0.8971, 0.8268], ["O", 0.4114, 0.0296, 0.6245], ["O", 0.5533, 0.6105, 0.5837], ["O", 0.2634, 0.2302, 0.8077], ["O", 0.2909, 0.4664, 0.7407], ["O", 0.8098, 0.9771, 0.8266], ["Tb", 0.1044, 0.4716, 0.8972], ["Tb", 0.1109, 0.0866, 0.8996], ["O", 0.0908, 0.6041, 0.5658], ["O", 0.8929, 0.7638, 0.6168], ["O", 0.4905, 0.6431, 0.7321], ["O", 0.9833, 0.5188, 0.7737], ["Si", 0.0076, 0.7737, 0.9018], ["O", 0.7275, 0.0847, 0.7376], ["Tb", 0.0342, 0.0975, 0.557], ["O", 0.4011, 0.8198, 0.6858], ["Si", 0.0023, 0.8547, 0.6322], ["O", 0.0473, 0.5554, 0.4706], ["O", 0.7397, 0.6085, 0.849], ["O", 0.1971, 0.2646, 0.8904], ["Si", 0.4793, 0.7886, 0.7294], ["O", 0.0878, 0.8905, 0.8865], ["O", 0.124, 0.7072, 0.752], ["Tb", 0.2805, 0.2901, 0.545], ["Tb", 0.8854, 0.1206, 0.7888], ["O", 0.538, 0.0455, 0.4705], ["O", 0.9182, 0.1299, 0.9078], ["O", 0.6066, 0.6365, 0.9856], ["Tb", 0.4882, 0.4473, 0.7504], ["O", 0.3565, 0.6017, 0.6437], ["O", 0.1112, 0.1447, 0.9768], ["O", 0.5178, 0.597, 0.8873], ["O", 0.3906, 0.862, 0.7606], ["Si", 0.2994, 0.1234, 0.6184], ["Tb", 0.1662, 0.7757, 0.5459], ["Tb", 0.4339, 0.6047, 0.5259], ["O", 0.0837, 0.294, 0.5389], ["O", 0.4592, 0.1792, 0.5373], ["Si", 0.9885, 0.6682, 0.7659], ["O", 0.6202, 0.8326, 0.7298], ["O", 0.3229, 0.7443, 0.8464], ["Tb", 0.1619, 0.8055, 0.8243], ["O", 0.2801, 0.0177, 0.9434], ["O", 0.0283, 0.7457, 0.9526], ["O", 0.862, 0.7106, 0.7431], ["O", 0.078, 0.5071, 0.6842]]}, "structure_after_r2scan": {"lattice_angstrom": [[11.106, 0.0, 0.0], [0.0, 11.106, 0.0], [0.0, 0.0, 31.874]], "sites_fractional": [["Si", 0.0803, 0.9884, 0.4669], ["Ge", 0.2346, 0.2272, 0.4316], ["Si", 0.9844, 0.4816, 0.431], ["Ge", 0.2827, 0.7515, 0.439], ["Si", 0.4841, 0.9677, 0.4297], ["Ge", 0.7964, 0.2626, 0.4314], ["Si", 0.5477, 0.5166, 0.4342], ["Ge", 0.7332, 0.7458, 0.4337], ["Si", 0.118, 0.3677, 0.3899], ["Ge", 0.3794, 0.1172, 0.3892], ["Si", 0.1224, 0.8711, 0.4033], ["Ge", 0.3922, 0.6145, 0.3929], ["Si", 0.6405, 0.3714, 0.3908], ["Ge", 0.908, 0.1004, 0.3945], ["Si", 0.6221, 0.8705, 0.3865], ["Ge", 0.8773, 0.6271, 0.3922], ["Si", 0.998, 0.2431, 0.3472], ["Ge", 0.2388, 0.9915, 0.3503], ["Si", 0.0059, 0.7538, 0.3515], ["Ge", 0.2483, 0.4985, 0.3497], ["Si", 0.5058, 0.2506, 0.3487], ["Ge", 0.7513, 0.0082, 0.3489], ["Si", 0.5003, 0.7452, 0.3464], ["Ge", 0.751, 0.5048, 0.3467], ["Si", 0.1223, 0.125, 0.3049], ["Ge", 0.3778, 0.375, 0.3049], ["Si", 0.1223, 0.625, 0.3049], ["Ge", 0.3778, 0.875, 0.3049], ["Si", 0.6223, 0.125, 0.3049], ["Ge", 0.8778, 0.375, 0.3049], ["Si", 0.6223, 0.625, 0.3049], ["Ge", 0.8778, 0.875, 0.3049], ["Si", 0.0027, 0.0, 0.2613], ["Ge", 0.2472, 0.25, 0.2613], ["Si", 0.0027, 0.5, 0.2613], ["Ge", 0.2472, 0.75, 0.2613], ["Si", 0.5027, 0.0, 0.2613], ["Ge", 0.7472, 0.25, 0.2613], ["Si", 0.5027, 0.5, 0.2613], ["Ge", 0.7472, 0.75, 0.2613], ["Si", 0.1223, 0.375, 0.2178], ["Ge", 0.3778, 0.125, 0.2178], ["Si", 0.1223, 0.875, 0.2178], ["Ge", 0.3778, 0.625, 0.2178], ["Si", 0.6223, 0.375, 0.2178], ["Ge", 0.8778, 0.125, 0.2178], ["Si", 0.6223, 0.875, 0.2178], ["Ge", 0.8778, 0.625, 0.2178], ["Si", 0.0027, 0.25, 0.1742], ["Ge", 0.2472, 0.0, 0.1742], ["Si", 0.0027, 0.75, 0.1742], ["Ge", 0.2472, 0.5, 0.1742], ["Si", 0.5027, 0.25, 0.1742], ["Ge", 0.7472, 0.0, 0.1742], ["Si", 0.5027, 0.75, 0.1742], ["Ge", 0.7472, 0.5, 0.1742], ["Si", 0.1223, 0.125, 0.1307], ["Ge", 0.3778, 0.375, 0.1307], ["Si", 0.1223, 0.625, 0.1307], ["Ge", 0.3778, 0.875, 0.1307], ["Si", 0.6223, 0.125, 0.1307], ["Ge", 0.8778, 0.375, 0.1307], ["Si", 0.6223, 0.625, 0.1307], ["Ge", 0.8778, 0.875, 0.1307], ["Si", 0.9995, 0.0079, 0.0847], ["Ge", 0.2483, 0.25, 0.0876], ["Si", 0.0031, 0.5012, 0.0844], ["Ge", 0.2422, 0.754, 0.0859], ["Si", 0.5009, 0.0011, 0.0876], ["Ge", 0.7483, 0.2506, 0.0864], ["Si", 0.4971, 0.5026, 0.0895], ["Ge", 0.7548, 0.7405, 0.0891], ["Si", 0.1338, 0.3792, 0.0422], ["Ge", 0.375, 0.1245, 0.0424], ["Si", 0.1163, 0.8789, 0.0402], ["Ge", 0.3794, 0.6302, 0.0456], ["Si", 0.6127, 0.3755, 0.0477], ["Ge", 0.8824, 0.1426, 0.0379], ["Si", 0.6274, 0.8685, 0.051], ["Ge", 0.8758, 0.6229, 0.0383], ["Si", 0.0351, 0.2537, 0.995], ["Ge", 0.2271, 0.0233, 0.9961], ["Si", 0.9706, 0.7796, 0.9979], ["Ge", 0.279, 0.4912, 0.9973], ["Si", 0.4801, 0.2712, 0.0028], ["Ge", 0.761, 0.9792, 0.0081], ["Si", 0.5213, 0.7408, 0.0066], ["Ge", 0.7085, 0.515, 0.0011], ["O", 0.0058, 0.3417, 0.9553], ["Tb", 0.4587, 0.7366, 0.6214], ["O", 0.2559, 0.9649, 0.8291], ["O", 0.6765, 0.9951, 0.9619], ["O", 0.6406, 0.2843, 0.6159], ["O", 0.6782, 0.3343, 0.8772], ["O", 0.717, 0.4301, 0.9542], ["O", 0.8535, 0.7807, 0.8932], ["Tb", 0.3869, 0.7014, 0.9142], ["O", 0.9551, 0.9419, 0.6681], ["O", 0.5691, 0.2246, 0.7567], ["O", 0.8719, 0.4718, 0.5741], ["Tb", 0.9143, 0.4142, 0.7105], ["O", 0.6033, 0.9423, 0.5467], ["Tb", 0.521, 0.2426, 0.4781], ["O", 0.8159, 0.517, 0.6537], ["O", 0.0097, 0.1866, 0.6154], ["Tb", 0.8394, 0.286, 0.6023], ["O", 0.9523, 0.7318, 0.7992], ["Tb", 0.7802, 0.9781, 0.901], ["Tb", 0.418, 0.9609, 0.5295], ["O", 0.3913, 0.8758, 0.4553], ["O", 0.8519, 0.2539, 0.6739], ["Tb", 0.3216, 0.9647, 0.7093], ["O", 0.7202, 0.2076, 0.4769], ["Tb", 0.0308, 0.1327, 0.6774], ["O", 0.3185, 0.2771, 0.4757], ["Tb", 0.5382, 0.3886, 0.918], ["Tb", 0.8052, 0.4211, 0.8162], ["Tb", 0.8379, 0.3005, 0.9159], ["O", 0.3654, 0.7751, 0.5604], ["Tb", 0.7438, 0.8946, 0.6796], ["Tb", 0.6618, 0.2291, 0.6848], ["O", 0.7436, 0.4421, 0.7457], ["O", 0.1846, 0.0377, 0.7532], ["Si", 0.1888, 0.0702, 0.8026], ["O", 0.504, 0.452, 0.4778], ["O", 0.5466, 0.0243, 0.7974], ["O", 0.8749, 0.883, 0.9836], ["O", 0.8047, 0.1211, 0.562], ["O", 0.445, 0.8172, 0.973], ["Tb", 0.7793, 0.7666, 0.8274], ["O", 0.5605, 0.4103, 0.6851], ["O", 0.5756, 0.7153, 0.8207], ["O", 0.6261, 0.6303, 0.4524], ["O", 0.2228, 0.415, 0.8401], ["O", 0.4905, 0.8566, 0.8942], ["Tb", 0.6044, 0.0968, 0.5904], ["O", 0.9548, 0.0147, 0.4923], ["O", 0.0586, 0.0877, 0.8249], ["Si", 0.5821, 0.0762, 0.7521], ["O", 0.2289, 0.0686, 0.6577], ["O", 0.4934, 0.0467, 0.7133], ["Tb", 0.0122, 0.4561, 0.5261], ["Tb", 0.4678, 0.4152, 0.6198], ["O", 0.1649, 0.9251, 0.5031], ["O", 0.3622, 0.2345, 0.6163], ["Tb", 0.7488, 0.0105, 0.5019], ["O", 0.3985, 0.3836, 0.9829], ["O", 0.0193, 0.2503, 0.7393], ["O", 0.6506, 0.7316, 0.6471], ["Tb", 0.1476, 0.3692, 0.7743], ["O", 0.2754, 0.6822, 0.4893], ["Tb", 0.254, 0.5941, 0.6999], ["O", 0.6801, 0.0483, 0.6503], ["Si", 0.2824, 0.2862, 0.8539], ["O", 0.055, 0.9008, 0.5894], ["O", 0.2396, 0.0812, 0.571], ["O", 0.5628, 0.4655, 0.8119], ["O", 0.9406, 0.3914, 0.8691], ["O", 0.6097, 0.0717, 0.8853], ["O", 0.1101, 0.7485, 0.651], ["Tb", 0.7465, 0.6217, 0.5986], ["O", 0.4229, 0.2852, 0.8662], ["O", 0.7698, 0.8248, 0.4786], ["O", 0.5305, 0.214, 0.9596], ["Tb", 0.5926, 0.1989, 0.8356], ["Tb", 0.4906, 0.0069, 0.9374], ["Si", 0.588, 0.5812, 0.8417], ["Tb", 0.6896, 0.5924, 0.7037], ["O", 0.2533, 0.5409, 0.9447], ["O", 0.3621, 0.4414, 0.5586], ["O", 0.139, 0.1202, 0.4569], ["O", 0.0587, 0.6441, 0.8778], ["O", 0.7808, 0.2267, 0.8115], ["O", 0.891, 0.3846, 0.4547], ["Tb", 0.0125, 0.5804, 0.6287], ["Tb", 0.4464, 0.8715, 0.8288], ["O", 0.4228, 0.9975, 0.611], ["O", 0.5573, 0.5864, 0.582], ["O", 0.2598, 0.204, 0.8096], ["O", 0.2958, 0.432, 0.7391], ["O", 0.8029, 0.9593, 0.8307], ["Tb", 0.1054, 0.4526, 0.8983], ["Tb", 0.1039, 0.0686, 0.902], ["O", 0.0956, 0.5942, 0.5658], ["O", 0.8924, 0.7535, 0.6218], ["O", 0.4826, 0.6117, 0.7313], ["O", 0.9852, 0.4963, 0.7764], ["Si", 0.9948, 0.7537, 0.9034], ["O", 0.7239, 0.0503, 0.7373], ["Tb", 0.031, 0.0855, 0.5566], ["O", 0.4044, 0.7913, 0.6866], ["Si", 0.0077, 0.8427, 0.6334], ["O", 0.0507, 0.5518, 0.4683], ["O", 0.7345, 0.5794, 0.8491], ["O", 0.196, 0.2443, 0.8918], ["Si", 0.4838, 0.7576, 0.7299], ["O", 0.0687, 0.8722, 0.8869], ["O", 0.1331, 0.6745, 0.7553], ["Tb", 0.2825, 0.2696, 0.5446], ["Tb", 0.8809, 0.088, 0.7885], ["O", 0.5464, 0.0362, 0.4694], ["O", 0.9134, 0.1137, 0.9119], ["O", 0.603, 0.634, 0.984], ["Tb", 0.4911, 0.4151, 0.7498], ["O", 0.3653, 0.5746, 0.6433], ["O", 0.1129, 0.1364, 0.9778], ["O", 0.5137, 0.5684, 0.8863], ["O", 0.3948, 0.8283, 0.7618], ["Si", 0.3126, 0.0951, 0.6159], ["Tb", 0.1713, 0.7666, 0.5456], ["Tb", 0.4305, 0.5873, 0.5253], ["O", 0.0851, 0.2808, 0.5382], ["O", 0.4687, 0.1658, 0.5367], ["Si", 0.9899, 0.6416, 0.7607], ["O", 0.6271, 0.7923, 0.7287], ["O", 0.3129, 0.7276, 0.8531], ["Tb", 0.1488, 0.777, 0.827], ["O", 0.274, 0.0015, 0.9434], ["O", 0.0198, 0.7255, 0.9534], ["O", 0.8882, 0.6497, 0.7242], ["O", 0.0883, 0.4892, 0.6828]]}, "definitions": "The barrier for holes is the channel's valence edge less the insulator's, and that for electrons is the insulator's conduction edge less the channel's. By our own rule, the glass's valence edge passes over one filled level for every 20 anions, which in oxides usually puts it 0.2 to 0.7 eV under the highest, and with nitrogen can put it further. Its conduction edge passes over up to as many empty levels that are spread over fewer than ten atoms.", "run_times": ["r²SCAN and HSE06 on the channel's crystal in our DFT code (8 atoms): 40 s on 16 vCPUs (AMD EPYC).", "melt, quench and vibrations of the glass with PET-MAD, 6 runs (104 atoms): 1,886 to 2,023 s each on 4 vCPUs (AMD EPYC).", "r²SCAN relaxation of the glass in our DFT code, 6 runs (104 atoms): 145 to 637 s each on 16 vCPUs (AMD EPYC, Intel Xeon).", "levels of the glass in our DFT code, once with HSE06 and twice with dielectric-dependent PBE0, 6 runs (104 atoms): 287 to 531 s each on 16 vCPUs (Intel Xeon).", "melt and quench of the insulator on the channel with PET-MAD, 10 runs (221 atoms): 1,000 to 1,328 s each on 16 vCPUs (AMD EPYC).", "r²SCAN relaxation of the stack in our DFT code, 10 runs (221 atoms): 140 to 437 s each on 16 vCPUs (AMD EPYC, Intel Xeon)."]}